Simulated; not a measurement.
{"formula": "V2GeC", "space_group": "P6_3/mmc", "property": "relaxed structure and ground state", "method": {"name": "HSEsol", "program": "dft", "in_general": "The crystal is relaxed with density functional theory in a plane-wave PAW code, using HSEsol, a hybrid of PBEsol with a quarter of exact exchange at short range, with spin. DFT starts from a learned potential's guess (PET-MAD or PET-OMat) where that lies near the starting structure, and from the starting structure too where the guess goes far. A few collinear magnetic orders are tried wherever a moment survives, and the relaxation keeps the starting symmetry unless such an order lowers it. All this is at 0 K, for perfectly ordered crystals, without zero-point energy, spin–orbit coupling, a Hubbard U or long-range dispersion forces. Here r²SCAN relaxes each crystal first and searches its magnetic orders. HSEsol then relaxes it again on a coarser k-mesh, and its energy is corrected to the usual mesh by the change that r²SCAN shows between the two. In HSE06, where we tested it, that leaves an error of about 2 meV per atom in an insulator, and up to 20 in a metal. Where both functionals give a crystal no moments and a gap of over 0.15 eV, and r²SCAN shows that the coarser mesh displaces its structure, that is corrected in the same way.", "caveats": ["HSEsol keeps HSE06's screening length, which HSE06's authors chose partly by its agreement with 13 solids' measured band gaps."]}, "notes": ["HSEsol began from r²SCAN's result, and ran on a coarser k-mesh. Its energy is corrected to the usual mesh by the change that r²SCAN shows between the two, which in a metal leaves it uncertain by 5 to 20 meV per atom."], "values": {"volume_Å3_per_atom": 11.22, "density_g_per_cm3": 6.9, "formation_energy_eV_per_atom": -0.624, "band_gap_eV": 0.0, "magnetic_order": "none"}, "structure": {"cell": {"a": 2.971, "c": 11.741}, "sites": [["V", "4f", "1/3", "2/3", 0.5896], ["Ge", "2c", "1/3", "2/3", 0.25], ["C", "2a", 0, 0, 0]], "relaxed_in": "HSEsol", "starting_structure": "a calculated one from the Materials Project", "before_relaxation": {"space_group": "P6_3/mmc", "cell": {"a": 3.005, "c": 12.024}, "sites": [["V", "4f", "1/3", "2/3", 0.5892], ["Ge", "2c", "1/3", "2/3", 0.25], ["C", "2a", 0, 0, 0]]}}, "notes_on_the_results": {"notes": ["Relaxed V₂GeC: space group P6_3/mmc, 8 atoms in the primitive cell, 11.22 Å³ per atom, 6.90 g/cm³", "Neighbours: V has 3 C at 2.01 Å, 3 Ge at 2.55 Å and 9 V (3 at 2.71 and 6 at 2.97 Å). Ge has 6 V at 2.55 Å and 6 Ge at 2.97 Å. C has 6 V at 2.01 Å [CV₆ octahedron, angles 85 to 95°].", "Formation energy: −0.624 eV per atom, from bcc V (space group Im-3m, ferromagnetic in the lowest state that our search found in HSEsol, unlike the real metal), Ge (space group Fd-3m) and graphite (space group P6_3/mmc).", "Magnetism: no moments. No lower state with moments came from a search in r²SCAN, or from a start with high spins in HSEsol.", "r²SCAN had relaxed the crystal to 11.73 Å³ per atom.", "Band gap (HSEsol): none, so it is a metal."]}, "run_times": {"this_calculation": ["r²SCAN single point, 15 runs (8 atoms): from 3 s (128 k-points) to 15 s (432 k-points, spin-polarised, light settings) on 4 vCPUs, summing to 2.0 min.", "r²SCAN single point, 2 runs (16 atoms, 216 k-points, spin-polarised, light settings): 4 to 5 s each on 16 vCPUs (AMD EPYC).", "r²SCAN relaxation (8 atoms, 441 k-points, 5 steps): 8 s on 4 vCPUs (Intel Xeon 6975P-C).", "HSEsol single point, 3 runs (8 atoms, 128 k-points): from 15 s to 1.9 min (spin-polarised) on 16 vCPUs, summing to 3.4 min.", "HSEsol relaxation, 2 runs (8 atoms, 128 k-points, 5 steps): 94 s and 4.3 min (spin-polarised) on 16 vCPUs (AMD EPYC).", "Together these used 2.7 vCPU-hours."]}}